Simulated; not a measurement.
{"formula": "Fe3(BO3)2", "space_group": "Pnnm", "property": "infrared spectrum", "method": {"name": "r²SCAN+U (U = 2.5 eV on Fe), from the harmonic vibrations at Γ and the Born charges, with those charges from Berry phases, and with the electronic permittivity in HSE06", "program": "dft", "known_error": "In our tests of r²SCAN on 200 measured infrared and Raman lines of 41 crystals, half of the frequencies were within 1.6% and nine in ten within 7%, soft ones worst, but no intensity was compared with a measurement; none of those tests was on a magnet."}, "notes": ["In our tests HSE06's electronic permittivity was 5% below the measured one in MnO, and 7 to 25% below PBEsol+U's in four oxides.", "By symmetry, the optical modes are 8Ag + 8B1g + 7B2g + 7B3g, seen in Raman spectra alone; 6B1u + 10B2u + 10B3u, seen in infrared spectra alone; and 7Au, seen in neither.", "Only a few kinds of bond are examined in naming a mode's motion, so it may also stretch others.", "The lines are at their harmonic, transverse frequencies. Stability away from Γ wasn't calculated. Intensities are areas, averaged over directions and for a mole of the formula as it's written. A relative one has the largest as 100, and is null where symmetry forbids the line. Brackets give the direction of the field that is absorbed. Only the main shares of the kinetic energy are given.", "The remaining notes are on the crystal's structure and ground state.", "In our tests on oxides, the gap in r²SCAN with a U missed measured ones by 0.5 eV on average, and was about as often too wide as too narrow.", "r²SCAN+U can choose the wrong magnetic order, or give one to a crystal that really has none."], "caution": "The crystal's structure or ground state is in some doubt; see the notes after the results.", "values": {"infrared_active_lines": 26, "strongest_line_cm-1": 1261, "its_intensity_km_per_mol": 2749, "total_intensity_km_per_mol": 8353, "highest_polar_longitudinal_frequency_cm-1": 1402, "lines": [{"frequency_cm-1": 113, "symmetry": "B3u (∥ a)", "relative_intensity": 1, "raman_active": false, "kinetic_energy": "Fe 56%, O 36%"}, {"frequency_cm-1": 114, "symmetry": "B3g", "relative_intensity": null, "raman_active": true, "kinetic_energy": "Fe 97%"}, {"frequency_cm-1": 115, "symmetry": "B2u (∥ b)", "relative_intensity": 0, "raman_active": false, "kinetic_energy": "Fe 57%, O 34%"}, {"frequency_cm-1": 129, "symmetry": "B2g", "relative_intensity": null, "raman_active": true, "kinetic_energy": "Fe 84%, O 16%"}, {"frequency_cm-1": 139, "symmetry": "Au", "relative_intensity": null, "raman_active": false, "kinetic_energy": "Fe 93%"}, {"frequency_cm-1": 143, "symmetry": "B2g", "relative_intensity": null, "raman_active": true, "kinetic_energy": "Fe 74%, O 20%"}, {"frequency_cm-1": 156, "symmetry": "B3u (∥ a)", "relative_intensity": 3, "raman_active": false, "kinetic_energy": "Fe 88%"}, {"frequency_cm-1": 165, "symmetry": "B1u (∥ c)", "relative_intensity": 0, "raman_active": false, "kinetic_energy": "Fe 88%"}, {"frequency_cm-1": 165, "symmetry": "B2u (∥ b)", "relative_intensity": 0, "raman_active": false, "kinetic_energy": "Fe 97%"}, {"frequency_cm-1": 177, "symmetry": "Au", "relative_intensity": null, "raman_active": false, "kinetic_energy": "Fe 93%"}, {"frequency_cm-1": 188, "symmetry": "B3g", "relative_intensity": null, "raman_active": true, "kinetic_energy": "Fe 78%, O 16%"}, {"frequency_cm-1": 200, "symmetry": "Ag", "relative_intensity": null, "raman_active": true, "kinetic_energy": "Fe 78%, O 17%"}, {"frequency_cm-1": 201, "symmetry": "B2g", "relative_intensity": null, "raman_active": true, "kinetic_energy": "O 63%, Fe 26%", "motion": "shifts BO₃ groups"}, {"frequency_cm-1": 223, "symmetry": "B2u (∥ b)", "relative_intensity": 5, "raman_active": false, "kinetic_energy": "Fe 80%, O 18%"}, {"frequency_cm-1": 226, "symmetry": "Ag", "relative_intensity": null, "raman_active": true, "kinetic_energy": "O 72%", "motion": "shifts BO₃ groups"}, {"frequency_cm-1": 234, "symmetry": "B3u (∥ a)", "relative_intensity": 0, "raman_active": false, "kinetic_energy": "Fe 63%, O 28%", "motion": "stretches Fe–O"}, {"frequency_cm-1": 237, "symmetry": "B3g", "relative_intensity": null, "raman_active": true, "kinetic_energy": "O 98%", "motion": "turns BO₃ groups"}, {"frequency_cm-1": 255, "symmetry": "Au", "relative_intensity": null, "raman_active": false, "kinetic_energy": "O 94%", "motion": "turns BO₃ groups"}, {"frequency_cm-1": 258, "symmetry": "B1g", "relative_intensity": null, "raman_active": true, "kinetic_energy": "O 60%, Fe 36%"}, {"frequency_cm-1": 262, "symmetry": "B1g", "relative_intensity": null, "raman_active": true, "kinetic_energy": "Fe 49%, O 43%"}, {"frequency_cm-1": 263, "symmetry": "B1u (∥ c)", "relative_intensity": 20, "raman_active": false, "kinetic_energy": "O 64%, Fe 32%", "motion": "stretches Fe–O"}, {"frequency_cm-1": 265, "symmetry": "Ag", "relative_intensity": null, "raman_active": true, "kinetic_energy": "O 94%", "motion": "turns BO₃ groups"}, {"frequency_cm-1": 270, "symmetry": "B3g", "relative_intensity": null, "raman_active": true, "kinetic_energy": "O 76%, Fe 16%", "motion": "stretches Fe–O"}, {"frequency_cm-1": 282, "symmetry": "B2g", "relative_intensity": null, "raman_active": true, "kinetic_energy": "O 96%", "motion": "turns BO₃ groups"}, {"frequency_cm-1": 288, "symmetry": "B1u (∥ c)", "relative_intensity": 4, "raman_active": false, "kinetic_energy": "O 78%, Fe 20%", "motion": "turns BO₃ groups"}, {"frequency_cm-1": 296, "symmetry": "B3u (∥ a)", "relative_intensity": 29, "raman_active": false, "kinetic_energy": "O 50%, Fe 44%", "motion": "stretches Fe–O"}, {"frequency_cm-1": 301, "symmetry": "B2u (∥ b)", "relative_intensity": 19, "raman_active": false, "kinetic_energy": "Fe 54%, O 37%", "motion": "stretches Fe–O"}, {"frequency_cm-1": 303, "symmetry": "Au", "relative_intensity": null, "raman_active": false, "kinetic_energy": "O 74%, B 21%", "motion": "shifts BO₃ groups"}, {"frequency_cm-1": 304, "symmetry": "B1g", "relative_intensity": null, "raman_active": true, "kinetic_energy": "O 81%", "motion": "turns BO₃ groups"}, {"frequency_cm-1": 310, "symmetry": "B3g", "relative_intensity": null, "raman_active": true, "kinetic_energy": "O 87%", "motion": "turns BO₃ groups"}, {"frequency_cm-1": 329, "symmetry": "B3u (∥ a)", "relative_intensity": 1, "raman_active": false, "kinetic_energy": "Fe 79%, O 18%", "motion": "stretches Fe–O"}, {"frequency_cm-1": 332, "symmetry": "B2u (∥ b)", "relative_intensity": 1, "raman_active": false, "kinetic_energy": "O 55%, Fe 37%", "motion": "shifts BO₃ groups"}, {"frequency_cm-1": 367, "symmetry": "Au", "relative_intensity": null, "raman_active": false, "kinetic_energy": "O 94%", "motion": "turns BO₃ groups"}, {"frequency_cm-1": 370, "symmetry": "B2g", "relative_intensity": null, "raman_active": true, "kinetic_energy": "O 86%", "motion": "turns BO₃ groups"}, {"frequency_cm-1": 373, "symmetry": "Ag", "relative_intensity": null, "raman_active": true, "kinetic_energy": "O 76%, B 21%", "motion": "shifts BO₃ groups"}, {"frequency_cm-1": 398, "symmetry": "B2u (∥ b)", "relative_intensity": 2, "raman_active": false, "kinetic_energy": "O 87%", "motion": "turns BO₃ groups"}, {"frequency_cm-1": 403, "symmetry": "B1g", "relative_intensity": null, "raman_active": true, "kinetic_energy": "O 73%, B 27%", "motion": "shifts BO₃ groups"}, {"frequency_cm-1": 405, "symmetry": "B3u (∥ a)", "relative_intensity": 3, "raman_active": false, "kinetic_energy": "O 90%", "motion": "turns BO₃ groups"}, {"frequency_cm-1": 457, "symmetry": "B1u (∥ c)", "relative_intensity": 0, "raman_active": false, "kinetic_energy": "O 99%", "motion": "turns BO₃ groups"}, {"frequency_cm-1": 543, "symmetry": "B3g", "relative_intensity": null, "raman_active": true, "kinetic_energy": "O 93%", "motion": "bends BO₃ groups"}, {"frequency_cm-1": 568, "symmetry": "B2g", "relative_intensity": null, "raman_active": true, "kinetic_energy": "O 91%", "motion": "bends BO₃ groups"}, {"frequency_cm-1": 572, "symmetry": "Au", "relative_intensity": null, "raman_active": false, "kinetic_energy": "O 95%", "motion": "bends BO₃ groups"}, {"frequency_cm-1": 583, "symmetry": "B1u (∥ c)", "relative_intensity": 1, "raman_active": false, "kinetic_energy": "O 92%", "motion": "bends BO₃ groups"}, {"frequency_cm-1": 613, "symmetry": "B3u (∥ a)", "relative_intensity": 1, "raman_active": false, "kinetic_energy": "O 83%, B 15%", "motion": "bends BO₃ groups"}, {"frequency_cm-1": 622, "symmetry": "B2u (∥ b)", "relative_intensity": 6, "raman_active": false, "kinetic_energy": "O 75%, B 24%", "motion": "bends BO₃ groups"}, {"frequency_cm-1": 643, "symmetry": "Ag", "relative_intensity": null, "raman_active": true, "kinetic_energy": "O 90%", "motion": "bends BO₃ groups"}, {"frequency_cm-1": 653, "symmetry": "B1g", "relative_intensity": null, "raman_active": true, "kinetic_energy": "O 89%", "motion": "bends BO₃ groups"}, {"frequency_cm-1": 677, "symmetry": "B3u (∥ a)", "relative_intensity": 2, "raman_active": false, "kinetic_energy": "B 74%, O 26%", "motion": "bends BO₃ groups"}, {"frequency_cm-1": 687, "symmetry": "B2u (∥ b)", "relative_intensity": 21, "raman_active": false, "kinetic_energy": "B 62%, O 37%", "motion": "bends BO₃ groups"}, {"frequency_cm-1": 764, "symmetry": "Ag", "relative_intensity": null, "raman_active": true, "kinetic_energy": "B 75%, O 25%", "motion": "bends BO₃ groups"}, {"frequency_cm-1": 770, "symmetry": "B1g", "relative_intensity": null, "raman_active": true, "kinetic_energy": "B 71%, O 29%", "motion": "bends BO₃ groups"}, {"frequency_cm-1": 901, "symmetry": "B3u (∥ a)", "relative_intensity": 0, "raman_active": false, "kinetic_energy": "O 100%", "motion": "stretches B–O symmetrically"}, {"frequency_cm-1": 902, "symmetry": "B2u (∥ b)", "relative_intensity": 0, "raman_active": false, "kinetic_energy": "O 100%", "motion": "stretches B–O symmetrically"}, {"frequency_cm-1": 915, "symmetry": "Ag", "relative_intensity": null, "raman_active": true, "kinetic_energy": "O 99%", "motion": "stretches B–O symmetrically"}, {"frequency_cm-1": 916, "symmetry": "B1g", "relative_intensity": null, "raman_active": true, "kinetic_energy": "O 98%", "motion": "stretches B–O symmetrically"}, {"frequency_cm-1": 1158, "symmetry": "B2g", "relative_intensity": null, "raman_active": true, "kinetic_energy": "B 73%, O 27%", "motion": "stretches B–O antisymmetrically"}, {"frequency_cm-1": 1171, "symmetry": "B1u (∥ c)", "relative_intensity": 78, "raman_active": false, "kinetic_energy": "B 75%, O 25%", "motion": "stretches B–O antisymmetrically"}, {"frequency_cm-1": 1179, "symmetry": "B3g", "relative_intensity": null, "raman_active": true, "kinetic_energy": "B 72%, O 27%", "motion": "stretches B–O antisymmetrically"}, {"frequency_cm-1": 1246, "symmetry": "Ag", "relative_intensity": null, "raman_active": true, "kinetic_energy": "B 75%, O 25%", "motion": "stretches B–O antisymmetrically"}, {"frequency_cm-1": 1257, "symmetry": "B1g", "relative_intensity": null, "raman_active": true, "kinetic_energy": "B 74%, O 26%", "motion": "stretches B–O antisymmetrically"}, {"frequency_cm-1": 1261, "symmetry": "B3u (∥ a)", "relative_intensity": 100, "raman_active": false, "kinetic_energy": "B 77%, O 23%", "motion": "stretches B–O antisymmetrically"}, {"frequency_cm-1": 1276, "symmetry": "B2u (∥ b)", "relative_intensity": 4, "raman_active": false, "kinetic_energy": "B 77%, O 23%", "motion": "stretches B–O antisymmetrically"}, {"frequency_cm-1": 1286, "symmetry": "Au", "relative_intensity": null, "raman_active": false, "kinetic_energy": "B 71%, O 29%", "motion": "stretches B–O antisymmetrically"}]}, "structure": {"cell": {"a": 4.598, "b": 5.542, "c": 8.591}, "sites": [["Fe", "2a", 0, 0, 0], ["Fe", "4f", 0, 0.5, 0.189], ["B", "4g", 0.4581, 0.2582, 0], ["O", "4g", 0.2496, 0.6926, 0], ["O", "8h", 0.1953, 0.7195, 0.363]], "relaxed_in": "r²SCAN+U (U = 2.5 eV on Fe)", "starting_structure": "a calculated one from the Open Quantum Materials Database"}, "ground_state": {"method": "r²SCAN+U", "program": "dft", "energy_above_hull_meV_per_atom": 5, "magnetic_order": "antiferromagnetic"}, "notes_on_the_results": {"notes": ["The Born charges, as means over directions and each element's atoms, are 2.36 for Fe, 2.25 for B and −1.93 for O. A line's dipole needn't follow from the mean Born charges, since their principal values run from 1.48 to 2.65 for Fe, from 1.07 to 3.16 for B and from −2.69 to −1.31 for O.", "The remaining notes are on the crystal's structure and ground state.", "The lowest calculated mixture of competing phases rests on the fitted energy of Fe, with which that metal's compounds are usually off by 0.1 eV for each of its atoms, and seldom by over 0.3. Alloys and other metal-rich compounds of Fe are left out in r²SCAN+U, and one of them might lower the mixture."]}, "run_times": {"this_property": ["r²SCAN+U finite-difference Γ-point phonons with their ground state (22 atoms, 72 k-points, spin-polarised): 25 min on 16 vCPUs (Intel Xeon).", "r²SCAN+U single point with Berry-phase polarisation, 20 runs (22 atoms, 168 k-points, spin-polarised): 24 s to 2.7 min each on 16 vCPUs, summing to 26 min.", "HSE06 single point (22 atoms, 24 k-points, spin-polarised): 3.9 min on 16 vCPUs (Intel Xeon).", "HSE06 DFPT permittivity and Born charges with their ground state (22 atoms, 24 k-points, further k-points of its own for the field's response, spin-polarised): 7.3 min on 32 vCPUs (Intel Xeon).", "Together these used 19 vCPU-hours."]}}